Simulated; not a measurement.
{"formula": "Ag3SbSe3", "space_group": "P2_1/c", "property": "Mössbauer parameters", "of": {"nucleus": "121Sb"}, "method": {"name": "r²SCAN", "program": "dft", "known_error": "In our tests its isomer shifts missed 16 measured ones by 0.5 mm/s on average, and its quadrupole couplings missed 83 measured ones of various elements, three of them Sb's, by 10% in the median."}, "notes": ["The parameters are for atoms at rest. Velocities are for the γ ray of 37.13 keV. The coupling is eQVzz, for the ground level's tabulated quadrupole moment Q of −543 mb (Stone, IAEA, INDC(NDS)-0833, 2021).", "The isomer shift is against InSb, from the density at the nucleus by a straight line that is fitted to the measured shifts of 16 sites. In our tests that line put InSb itself at +0.47 mm/s, and not at zero. How well it ranks similar crystals hasn't been tested.", "Spin–orbit coupling is left out, which can move the gradients at and beside Sb. In our tests it moved some heavy elements' by next to nothing, and Bi's in Bi₂Se₃ by over half.", "The remaining notes are on the crystal's structure and ground state.", "r²SCAN puts Cu's and Ag's filled d levels too high, so such a compound's gap is typically 0.6 to 1.1 eV too narrow, and can close."], "caution": "The crystal's structure or ground state is in some doubt; see the notes after the results.", "structure": {"cell": {"a": 7.09, "b": 16.669, "c": 6.519, "beta": 116.44}, "sites": [["Ag", "4e", 0.0325, 0.2401, 0.2999], ["Ag", "4e", 0.0862, 0.6101, 0.5432], ["Ag", "4e", 0.4054, 0.1883, 0.1952], ["Sb", "4e", 0.2984, 0.0521, 0.6734], ["Se", "4e", 0.0515, 0.6363, 0.9592], ["Se", "4e", 0.2726, 0.0511, 0.2589], ["Se", "4e", 0.4539, 0.6716, 0.6299]], "relaxed_in": "r²SCAN", "starting_structure": "a guess, made by putting other elements into another crystal's structure, and relaxing or resizing it with learned potentials"}, "values": {"sites": {"Sb": {"isomer_shift_mm_per_s": -4.37, "quadrupole_coupling_mm_per_s": 9.48, "Vzz_1e21_V_per_m2": -21.6, "asymmetry": 0.26, "Vzz_axis": "at 60° to its shortest bond (to Se)"}}}, "ground_state": {"method": "r²SCAN", "program": "dft", "energy_above_hull_meV_per_atom": 0, "magnetic_order": "none"}, "notes_on_the_results": {"notes": ["By Löwdin's projections, Sb's valence shell holds 1.83 s and 2.59 p electrons, of which the p orbital along the axis of Vzz holds 1.03 electrons, and the two across it 0.78 each on average. These counts move charge from anions to cations, so they compare only between sites with like neighbours, and to about 0.03 electron. In our tests such counts followed large changes of a gradient, but not always those of about 10%. In a few test crystals an s electron was worth about −19 mm/s of shift, and a p electron +1.", "The remaining notes are on the crystal's structure and ground state.", "Learned potentials relaxed some other structures of this formula and put them higher, and DFT didn't calculate them, so one may still be lower."]}, "run_times": {"this_property": ["r²SCAN single point with electric field gradients (28 atoms, 72 k-points): 29 s on 16 vCPUs (AMD EPYC).", "r²SCAN single point (28 atoms, 72 k-points): 64 s on 16 vCPUs (AMD EPYC).", "Together these used 25 vCPU-minutes."]}}